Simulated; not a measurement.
{"material": "amorphous Hf₉₃Al₇ oxynitride with 31% N", "nominal_atomic_percent": {"Al": 2.59, "Hf": 34.43, "N": 19.52, "O": 43.46}, "how_its_cells_were_made": "The learned potential PET-MAD-S 1.6 cooled 6 melts of about 99 atoms (starting temperature 4200 to 4500 K) at 93 to 99 K/ps, with its pressure corrected to DFT's, to 45% of their starting temperature, and then to 300 K in a few ps. VASP, in r²SCAN+rVV10 without spin, then relaxed each glass's atoms and volume at 0 K. Springs kept the hot anions from pairing. So fast a quench leaves more disorder than a real glass has, and the composition may really crystallise or unmix.", "cell": "Number 2 of 6. One cell's values scatter about the glass's.", "atoms_in_the_cell": {"Al": 2, "Hf": 36, "N": 20, "O": 45}, "structure": {"method": "A learned potential's quench, last relaxed in r²SCAN+rVV10 by our DFT code.", "cubic_cell_side_angstrom": 10.846, "positions_angstrom": {"Al": [[3.81, 2.63, 0.99], [0.1, 7.15, 3.94]], "Hf": [[5.9, 10.39, 5.41], [0.83, 3.31, 2.72], [5.94, 1.95, 7.99], [3.52, 1.76, 4.27], [3.6, 5.58, 9.78], [0.29, 0.76, 4.62], [3.06, 0.23, 7.43], [0.58, 3.41, 10.45], [2.49, 3.37, 7.43], [0.86, 9.01, 6.29], [2.5, 7.17, 2.11], [10.23, 4.42, 5.45], [8.75, 4.02, 8.51], [0.29, 6.16, 8.24], [10.38, 1.14, 8.04], [2.41, 5.53, 5.01], [6.47, 4.62, 0.9], [6.52, 8.33, 1.67], [4.18, 8.0, 7.35], [9.24, 9.11, 10.52], [8.72, 7.29, 6.07], [0.9, 0.31, 1.49], [5.77, 5.11, 7.04], [8.68, 1.62, 0.48], [6.91, 7.06, 9.58], [5.48, 10.46, 9.9], [3.07, 9.3, 4.17], [3.81, 9.96, 1.33], [7.89, 5.44, 3.56], [7.91, 2.09, 5.56], [10.17, 6.18, 0.68], [8.71, 9.84, 3.54], [7.57, 9.7, 7.82], [2.15, 8.55, 9.87], [6.13, 1.06, 2.41], [5.2, 6.89, 4.12]], "N": [[4.65, 8.58, 5.36], [9.76, 2.42, 9.6], [2.11, 9.32, 2.27], [9.53, 6.16, 4.53], [1.79, 1.49, 3.18], [2.68, 6.78, 0.21], [4.49, 8.17, 2.54], [7.1, 0.67, 6.86], [2.36, 9.17, 7.79], [1.56, 1.64, 7.87], [7.2, 9.13, 9.95], [5.42, 9.57, 7.78], [2.15, 10.67, 5.38], [1.74, 7.64, 4.87], [10.37, 5.06, 9.73], [0.86, 5.0, 3.93], [4.08, 9.08, 10.38], [9.46, 5.42, 7.17], [5.16, 6.41, 8.53], [7.08, 3.49, 7.23]], "O": [[6.91, 1.26, 9.64], [10.01, 10.84, 0.39], [7.69, 9.14, 5.79], [8.68, 7.1, 10.55], [2.94, 3.42, 5.4], [6.04, 5.07, 2.82], [10.37, 2.35, 1.41], [0.65, 4.68, 1.19], [6.32, 1.59, 4.39], [9.64, 2.6, 6.86], [4.41, 2.61, 2.68], [10.61, 10.54, 3.02], [4.35, 0.02, 3.48], [2.16, 4.17, 9.3], [7.09, 7.41, 3.37], [10.44, 7.83, 7.28], [10.72, 2.69, 4.43], [0.34, 7.19, 2.19], [5.96, 10.19, 1.17], [7.0, 2.68, 1.19], [0.15, 7.9, 10.15], [9.36, 10.27, 8.74], [4.54, 4.1, 0.2], [6.05, 6.67, 0.56], [1.21, 4.87, 6.77], [8.57, 8.86, 1.69], [7.71, 7.57, 7.81], [6.69, 10.01, 3.54], [8.39, 3.79, 4.57], [4.45, 3.67, 7.78], [8.12, 0.66, 2.15], [2.42, 6.73, 8.42], [6.85, 6.08, 5.51], [8.56, 5.24, 1.65], [9.01, 0.66, 4.71], [4.49, 1.04, 0.7], [4.28, 1.02, 8.85], [1.84, 10.4, 10.74], [3.51, 5.86, 3.37], [4.45, 1.06, 6.15], [7.33, 4.86, 9.77], [2.06, 2.51, 0.8], [10.65, 10.71, 6.47], [10.03, 8.6, 4.7], [4.27, 6.0, 5.95]]}}, "density": {"method": "The volume that VASP's r²SCAN+rVV10 gave after the learned potential's quench.", "known_error": "It was 4% from the measured density (root mean square) in 45 oxide glasses and dense films.", "g_per_cm3": 9.73}, "thermal_conductivity": {"method": "Calculated by the harmonic theory of Allen and Feldman, in r²SCAN+rVV10 without spin, by our plane-wave PAW DFT code. That relaxed the cell's atoms again at its volume, to 0.003 eV/Å, and found its force constants by perturbation theory, at 500 eV and Γ. They were interpolated to 4×4×4 wavevectors, with the long-ranged forces of the Born charges. A mode's diffusivity sums its couplings to the others by the heat flux, and we gave that sum's delta function a Gaussian's standard deviation of 1.1 meV, which is four spacings of the lower half of the modes. The modes have Bose–Einstein statistics, and the structure is frozen at every temperature. Anharmonicity, the long free paths of sound waves, any electrons' heat and a film's interfaces are left out.", "known_error": "It usually reads low, and it failed its check on films. For about 55 bulk oxide glasses at room temperature, it gave a median 0.8 of the measured value, and 0.65 to 1.1 for eight in ten. About a quarter of those were measured as diffusivities, which we multiplied by our own heat capacities. For 19 oxide and nitride films the median was 0.8 too, but that range was 0.5 to 1.6, and it predicted the changes between one laboratory's films no better than assuming none. In–Zn and In–Ga–Zn oxides read 0.45 to 0.75, and no oxide of Hf or Zr could be checked. Other temperatures are nearly unchecked, and the cold values can be much lower still, as Si₃N₄'s was at 100 K.", "at_300_k_w_per_m_k": 0.831, "along_x_y_and_z_at_300_k_w_per_m_k": [0.817, 0.822, 0.852], "by_temperature_w_per_m_k": {"100 K": 0.416, "150 K": 0.565, "200 K": 0.682, "250 K": 0.768, "300 K": 0.831, "400 K": 0.91, "500 K": 0.955, "600 K": 0.981}}, "dielectric_response": {"method": "Perturbation theory in r²SCAN+rVV10 by our DFT code, on a shifted 2×2×2 mesh, with the ions' part from the harmonic modes at Γ. One soft mode can dominate that part in a cell.", "known_error": "These weren't themselves checked against measurements. In 356 oxide cells both constants were a median 2% above those of a method in VASP, whose static constant erred by about 25% against measured oxides. That one was 1.6 to 1.8 times too high for five of nine films with much La or Zr, and only 0.4 to 0.6 of the four highest measured constants, those of Nb₂O₅, SrTa₂O₆, LaLuO₃ and a bismuth borate.", "electronic_dielectric_constant": 5.39, "static_dielectric_constant": 23.3, "mean_born_charges_e": {"Al": 3.01, "Hf": 4.92, "N": -3.21, "O": -2.64}}, "run_times": ["r²SCAN+rVV10 relaxation, perturbation theory with a field and Allen–Feldman sums in our DFT code (103 atoms): 801 s on 16 vCPUs (AMD EPYC)."]}